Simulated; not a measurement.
{"formula": "Cd2ZnSe3", "space_group": "Imm2", "property": "doping limits", "method": {"name": "r²SCAN+rVV10 supercells of the charged native defects, at one k-point, corrected for their size, and set against HSE06's band edges", "program": "VASP 6.6.1, with our DFT code for the band edges and the permittivity, and pydefect 0.10.1 for the correction", "known_error": "Where two crystals' limits differed by 0.75 eV or more, the one with the lower value had reached the higher measured carrier density in 26 of 26 p-type pairs, mostly against three oxides, and 36 of 47 n-type ones, and in wide gaps the limits can be too hopeful by 0.7 eV or more."}, "notes": ["The limits are from vacancies of Cd, Zn and Se; interstitial Cd, Zn and Se; the antisites Se on Cd, Se on Zn, Cd on Se and Zn on Se. Net charges are in brackets, with any spin. With its electrons paired, each is taken at its usual charges, or, if it has none, at growing charges of both signs, up to one that is too great for it, and beyond 4 only as far as its ions' full charges lead. Unpaired electrons are tried where one of those states has a level for them. A listed state needn't be the defect's stable one anywhere in the gap, and at a high charge may include carriers that the host traps beside it. The supercell has 48 atoms, and its images lie 10.3 Å apart. There, at one mean-value k-point, away from Γ, VASP relaxed 69 defect structures with PBEsol, and then, with r²SCAN+rVV10, each defect's best at each charge that it held. A relaxation stops, often at its first step in the second functional, once it is predicted to gain under 4 meV more in the first or 8 meV in the second, and that gain is counted. One that runs out of steps may have up to 50 meV left. The size correction (after Kumagai and Oba) uses a static permittivity of 9.7 to 9.9 by axis.", "A limit is the Fermi level at which the first of these native defects costs nothing, and says nothing of whether a dopant dissolves or is shallow.", "The remaining notes are on the crystal's structure and ground state.", "The gap in r²SCAN+rVV10 is typically 20 to 30% too narrow, by our tests."], "caution": "Some of these results are doubtful; see the notes after them.", "structure": {"cell": {"a": 4.179, "b": 12.61, "c": 5.976}, "sites": [["Cd", "4d", 0, 0.3367, 0], ["Zn", "2a", 0, 0, 0.0014], ["Se", "2b", 0, 0.5, 0.7237], ["Se", "4d", 0, 0.1586, 0.7676]], "relaxed_in": "r²SCAN+rVV10", "starting_structure": "a calculated one from the Alexandria database"}, "values": {"host_band_gap_eV": 1.71, "p_type_limit_above_valence_band_eV": -0.3, "n_type_limit_below_conduction_band_eV": -0.64, "growth_for_these_limits": "the best for each doping"}, "ground_state": {"method": "r²SCAN+rVV10", "program": "our DFT code", "energy_above_hull_meV_per_atom": 8, "magnetic_order": "none"}, "notes_on_the_results": {"notes": ["Aligned by the mean electrostatic potential, HSE06's valence-band top lies 0.29 eV below r²SCAN+rVV10's, and its conduction-band bottom 0.25 eV above r²SCAN+rVV10's, whose gap is 1.17 eV with the supercell's settings. The chemical potentials are bounded by the crystal's competing phases, calculated in our DFT code with r²SCAN+rVV10 at 0 K. Any lower form of its own formula is ignored. These energies put the crystal 8 meV per atom above its competing phases of other formulas, which is within the functional's error, so it is taken as level with them, which narrows the chemical potentials' range or fixes them.", "p-type limit: −0.30 eV, counted from the valence-band top into the gap, and so inside the band. Only with the Fermi level there would interstitial Zn (2+) cost nothing. By HSE06's edges that is too near the edge to tell whether p-type doping is hindered. This is with chemical potentials, counted from the elements at 0 K, of −1.45 eV for Cd, −1.66 eV for Zn and 0.00 eV for Se, in equilibrium with elemental Se, solid CdSe from the Materials Project and solid ZnSe from the Materials Project.", "In that growth, with the Fermi level at the valence-band top, the formation energies, in the order in which the donors would pin it, are 0.59 eV for interstitial Zn (2+), 0.75 eV for interstitial Cd (2+), 0.98 eV for Se on Zn (2+), 1.09 eV for Se on Cd (2+), 1.24 eV for the Se vacancy (2+), 3.41 eV for Zn on Se (4+), 3.50 eV for Cd on Se (4+), 3.24 eV for Cd on Se (3+, spin 1/2), 1.16 eV for Se on Cd (+, spin 1/2), 1.20 eV for Se on Zn (+, spin 1/2), 3.63 eV for Zn on Se (3+, spin 1/2), 2.87 eV for Cd on Se (2+), 3.50 eV for Zn on Se (2+), 2.57 eV for interstitial Zn (+, spin 1/2), 2.62 eV for interstitial Cd (+, spin 1/2), 4.15 eV for Cd on Se (+, spin 1/2) and 4.66 eV for Zn on Se (+, spin 1/2). Where a defect costs more at a greater charge, by these energies it never takes that charge with the Fermi level in the gap. Interstitial Zn (2+) has 4 Se at 2.50 to 2.53 Å.", "n-type limit: −0.64 eV, counted from the conduction-band bottom into the gap, and so inside the band. Only with the Fermi level there would the Zn vacancy (2−) cost nothing. This is with chemical potentials, counted from the elements at 0 K, of 0.00 eV for Cd, −0.20 eV for Zn and −1.45 eV for Se, in equilibrium with elemental Cd, solid CdSe from the Materials Project and solid ZnSe from the Materials Project.", "In that growth, with the Fermi level at the conduction-band bottom, the formation energies, in the order in which the acceptors would pin it, are 1.29 eV for the Zn vacancy (2−), 1.36 eV for the Cd vacancy (2−), 2.29 eV for the Se vacancy (2−), 3.76 eV for the Se vacancy (3−, spin 1/2), 6.31 eV for Cd on Se (4−), 6.58 eV for Zn on Se (4−), 4.99 eV for Cd on Se (3−, spin 1/2), 5.03 eV for Zn on Se (3−, spin 1/2), 3.48 eV for Cd on Se (2−), 3.51 eV for Zn on Se (2−), 1.96 eV for the Se vacancy (−, spin 1/2), 4.44 eV for interstitial Se (2−), 2.31 eV for the Zn vacancy (−, spin 1/2), 2.42 eV for the Cd vacancy (−, spin 1/2), 2.91 eV for Zn on Se (−, spin 1/2), 3.03 eV for Cd on Se (−, spin 1/2) and 3.84 eV for interstitial Se (−, spin 1/2). Where a defect costs more at a greater charge, by these energies it never takes that charge with the Fermi level in the gap. Around the Zn vacancy (2−), its 4 nearest Se (at first 2.44 to 2.48 Å away) move about 0.15 Å inwards.", "Se on Cd (4+), Se on Cd (3+), Se on Zn (4+) and Se on Zn (3+) are left out, since each doesn't hold that charge here, and takes electrons from the valence band or from distant atoms. Whether a defect holds a charge was tested only in PBEsol or r²SCAN, so a state that is left out might be held with the Fermi level between r²SCAN's band edge and HSE06's. The p-type limit lies beyond r²SCAN's own band edge, so such a state could pin the Fermi level sooner."]}, "run_times": {"this_property": ["Our DFT code, r²SCAN single point, 2 runs (6 atoms): 7 s (64 k-points) and 7 s (243 k-points) on 4 vCPUs.", "Our DFT code, r²SCAN single point with band energies (6 atoms, 64 k-points, bands at 78 k-points): 6 s on 16 vCPUs (AMD EPYC).", "Our DFT code, r²SCAN single point with band energies, 2 runs (6 atoms, bands at 4 k-points): 8 s (64 k-points) and 11 s (135 k-points) on 4 vCPUs.", "Our DFT code, HSE06 single point (6 atoms, 135 k-points): 52 s on 16 vCPUs (AMD EPYC).", "Our DFT code, r²SCAN DFPT Γ-point phonons, permittivity and Born charges with their ground state (6 atoms, 144 k-points, 576-point k-mesh for the density and further k-points of its own for the field's response): 87 s on 16 vCPUs (AMD EPYC).", "pydefect, finite-size charge corrections, 103 runs: 2 to 4 s each on 4 vCPUs, summing to 5.1 min.", "Its runs, timed or not, include those on the perfect crystal, and any on an element, but not those behind its hull of competing phases."]}}